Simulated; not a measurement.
{"formula": "Ca3Cu4Sn4", "space_group": "Immm", "property": "relaxed structure and formation energy", "method": {"name": "r²SCAN", "program": "dft", "known_error": "On alloys and other crystals with few anions or none in our tests, it missed measured formation enthalpies by 0.05 eV per atom and volumes by 1.5% on average. Its competing phases and elements may have used any of our builds. Put on one zero, their energies agreed within 0.13 meV per atom in nine of ten, but about one magnetic run in fifty ended in another state."}, "notes": ["A learned potential took the relaxation's first steps, and DFT finished it. No distortion of lower symmetry was looked for, except any that an order of spins or orbitals brings, so the crystal may be unstable against one.", "The values with spin–orbit coupling rest on a further run, with no atom moved. All the others leave it out.", "The hull is built from a list of measured and predicted phases of these elements, in the same method. Most of those were relaxed by a learned potential and then loosely by DFT, which in a few left the potential's cell as it was.", "In our tests the cohesive energies of 22 transition metals missed by 0.4 eV per atom on average, and a compound carries its elements' errors in proportion.", "The states at the Fermi level are averaged over about 0.1 eV.", "A label such as Ca1 counts that element's sites, in the structure's order.", "The formation energy is relative to fcc Ca, fcc Cu and grey Sn.", "Our list of phases has no other structure of this formula, so none was compared.", "r²SCAN puts grey tin, the reference for Sn, about 0.1 eV per atom too far below white tin, the metal (against the real difference in Mehl et al., arXiv:2010.07168). So a metal's formation energy can be about 0.1 eV too high for each Sn atom, as our fit to measured intermetallics also finds, with a wide scatter. That changes its energy above the hull only where elemental Sn is a competing phase."], "values": {"formation_energy_eV_per_atom": -0.39, "energy_above_hull_meV_per_atom": 39, "cohesive_energy_eV_per_atom": 3.56, "band_gap_eV": 0.0, "states_at_fermi_level_per_eV_per_atom": 0.46, "unenhanced_sommerfeld_coefficient_mJ_per_K2_per_mol_of_atoms": 1.08, "density_g_per_cm3": 5.99, "volume_Å3_per_atom": 21.41, "magnetic_order": "none", "formation_energy_with_spin_orbit_eV_per_atom": -0.391, "band_gap_with_spin_orbit_eV": 0.0, "states_at_fermi_level_with_spin_orbit_per_eV_per_atom": 0.45, "dimensions_of_bonding": 3, "is_polar": false, "nearest_neighbours_Å": {"Cu–Cu": 2.54, "Cu–Sn": 2.65, "Ca–Sn": 3.12}, "neighbours": {"Ca1": "6 Sn (4 at 3.12 and 2 at 3.25 Å) and 8 Cu at 3.61 Å", "Ca2": "6 Sn (2 at 3.15 and 4 at 3.27 Å), 6 Cu (2 at 3.20 and 4 at 3.27 Å) and 1 Ca at 3.77 Å [2 more Sn at 3.79 Å]", "Cu": "1 Cu at 2.54 Å, 4 Sn (1 at 2.65, 2 at 2.71 and 1 at 2.75 Å) and 5 Ca (1 at 3.20, 2 at 3.27 and 2 at 3.61 Å) [2 more Cu at 3.39 Å]", "Sn1": "2 Cu at 2.65 Å, 1 Sn at 2.81 Å and 6 Ca (2 at 3.12 and 4 at 3.27 Å)", "Sn2": "6 Cu (4 at 2.71 and 2 at 2.75 Å) and 3 Ca (2 at 3.15 and 1 at 3.25 Å) [2 more Ca at 3.79 Å]"}, "lowest_mixture_of_other_formulas": [{"formula": "Ca6Cu2Sn7", "space_group": "C2/m", "share_of_atoms": 0.545, "formation_energy_eV_per_atom": -0.617, "structure_is_from": "the Materials Project"}, {"formula": "CaCu2Sn2", "space_group": "C2/m", "share_of_atoms": 0.273, "formation_energy_eV_per_atom": -0.338, "structure_is_from": "the Materials Project"}, {"formula": "Cu", "share_of_atoms": 0.182}], "energy_above_that_mixture_meV_per_atom": 39}, "structure": {"cell": {"a": 4.543, "b": 7.078, "c": 14.647}, "sites": [["Ca", "2a", 0, 0, 0], ["Ca", "4j", 0.5, 0, 0.3714], ["Cu", "8l", 0, 0.3204, 0.3289], ["Sn", "4h", 0, 0.1988, 0.5], ["Sn", "4i", 0, 0, 0.2221]], "relaxed_in": "r²SCAN", "before_relaxation": {"source": "a calculated one from the Alexandria database", "space_group": "Immm", "cell": {"a": 4.582, "b": 7.149, "c": 14.735}, "sites": [["Ca", "2a", 0, 0, 0], ["Ca", "4j", 0.5, 0, 0.3711], ["Cu", "8l", 0, 0.3196, 0.3289], ["Sn", "4h", 0, 0.1991, 0.5], ["Sn", "4i", 0, 0, 0.2218]]}}, "notes_on_the_results": {"notes": ["The relaxed crystal is itself among the listed phases, one from Alexandria.", "No lower state came from starting with parallel spins."]}, "run_times": {"relaxation_and_ground_state": ["The learned potential PET-MAD, first guess at the structure, which DFT may not use (11 atoms): 14 s on 4 vCPUs (AMD EPYC).", "r²SCAN single point, 5 runs (11 atoms): from 10 s (135 k-points, light settings) to 26 s (135 k-points, spin-polarised, light settings) on 4 vCPUs, summing to 96 s.", "r²SCAN relaxation (11 atoms, 160 k-points, 5 steps): 7 s on 16 vCPUs (AMD EPYC).", "r²SCAN single point with band energies (11 atoms, 192 k-points, bands at 175 k-points): 17 s on 16 vCPUs (AMD EPYC).", "r²SCAN single point with density of states (11 atoms, 80 k-points, 640-point k-mesh for the density of states): 16 s on 4 vCPUs (AMD EPYC 9R45).", "r²SCAN+SOC single point with density of states (11 atoms, 80 k-points, 640-point k-mesh for the density of states): 4 s on one H100 GPU.", "Together these used 15 vCPU-minutes and 4 s of an H100."]}}